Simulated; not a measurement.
{"series": "Core levels after adsorption of O2 on the metals, nitrides and oxides that meet in selective deposition", "what_changes": "the surface", "about": "These values are gathered from the members' own records, and the series may have further members that aren't given here. A pair of members is compared in the methods that have both. The methods disagree on it if two put it in opposite orders, each by more than any stated margin, and it's otherwise too close to tell if one is within that margin. Signs are counted likewise. A percentage is null where the mean size is within the margin. Agreement between methods doesn't show that they're right.", "quantities": [{"quantity": "O 1s binding energy from the Fermi level, in eV", "methods_and_checks": ["Plane-wave PAW DFT in VASP 6.6.1, as the difference of total energies with and without a core hole, corrected on a surface for the hole's periodic images. Each functional takes the same structure, which r²SCAN+rVV10 in our DFT code relaxed, mostly from a learned potential's proposal. Each element's binding energies are tied to one measured line, so the functionals' agreement on their size shows little, and it's their changes between members that test them. The runs have a frozen core, and on our test molecules r²SCAN's 2p shifts of Al, Si, P and S were on average 6 to 7% larger than all-electron PySCF's, by up to 0.6 eV, and some metals' were off by as large a share or more. A small shift whose initial- and final-state parts nearly cancel can be off by a larger one. A member with unlike atoms of an element gives the sort that its note names. Unless the quantity names an element, that atom can be of another element from one member to the next, as the one that binds comes first. Outside metals each face has its own zero, its vacuum level, so a change of binding energy between faces includes that of their potentials, and spectra wouldn't show it as it stands. Members can differ in their site and coverage, and their own records have the known errors."], "members": [{"member": "bare Cu(111)", "note": "1s of O in O2, bonded to O, and to 2 Cu of the surface", "r²SCAN": 530.21, "RPBE": 530.28, "PBEsol": 530.47}, {"member": "bare Co(0001)", "note": "1s of O in O2, bonded to O, and to 2 Co of the surface", "r²SCAN": 530.75, "RPBE": 530.85, "PBEsol": 531.06}, {"member": "bare Ru(0001)", "note": "1s of O in O2, bonded to O, and to 2 Ru of the surface", "r²SCAN": 531.04, "RPBE": 531.12, "PBEsol": 531.33}, {"member": "Ru(0001), with a quarter layer of O in hcp hollows (2×2)", "note": "1s of O in O2, bonded to O, and to 2 Ru of the surface", "r²SCAN": 531.12, "RPBE": 531.24, "PBEsol": 531.45}, {"member": "bare W(110)", "note": "1s of O in O2, bonded to O, and to W of the surface; its sort is unchecked against measurements", "r²SCAN": 532.43, "RPBE": 532.55, "PBEsol": 532.79}, {"member": "bare TiN(100)", "note": "1s of O in O2, bonded to O, and to Ti of the surface; its sort is unchecked against measurements", "r²SCAN": 531.11, "RPBE": 531.08, "PBEsol": 531.22}, {"member": "TiN(111), with a full layer of O in the places of the next N, and H on one O in three", "note": "1s of O in O2, bonded to O, and to Ti of the surface; its sort is unchecked against measurements", "r²SCAN": 531.44, "RPBE": 531.35, "PBEsol": 531.47}], "agreement": {"margin": 0.1, "all methods": {"on_each_member's_sign": {"agree": 7, "disagree": 0}, "on_each_pair's_order": {"agree": 17, "disagree": 0, "too_close_to_tell": 4}}, "RPBE against r²SCAN": {"on_each_member's_sign": {"agree": 7, "disagree": 0}, "on_each_pair's_order": {"agree": 18, "disagree": 0, "too_close_to_tell": 3}, "mean_difference": 0.0529, "mean_absolute_difference_as_percent_of_the_mean_size": 0.0, "mean_absolute_difference_in_changes_between_members_as_percent_of_their_mean_size": 11.8}, "PBEsol against r²SCAN": {"on_each_member's_sign": {"agree": 7, "disagree": 0}, "on_each_pair's_order": {"agree": 17, "disagree": 0, "too_close_to_tell": 4}, "mean_difference": 0.241, "mean_absolute_difference_as_percent_of_the_mean_size": 0.0, "mean_absolute_difference_in_changes_between_members_as_percent_of_their_mean_size": 18.2}}}, {"quantity": "shift from the substrate's own line, of a surface atom that the species has changed, in eV", "methods_and_checks": ["Plane-wave PAW DFT in VASP 6.6.1, as the difference of total energies with and without a core hole, corrected on a surface for the hole's periodic images. Each functional takes the same structure, which r²SCAN+rVV10 in our DFT code relaxed, mostly from a learned potential's proposal. Each element's binding energies are tied to one measured line, so the functionals' agreement on their size shows little, and it's their changes between members that test them. The runs have a frozen core, and on our test molecules r²SCAN's 2p shifts of Al, Si, P and S were on average 6 to 7% larger than all-electron PySCF's, by up to 0.6 eV, and some metals' were off by as large a share or more. A small shift whose initial- and final-state parts nearly cancel can be off by a larger one. A member with unlike atoms of an element gives the sort that its note names. Unless the quantity names an element, that atom can be of another element from one member to the next, as the one that binds comes first. Outside metals each face has its own zero, its vacuum level, so a change of binding energy between faces includes that of their potentials, and spectra wouldn't show it as it stands. Members can differ in their site and coverage, and their own records have the known errors."], "members": [{"member": "bare Cu(111)", "note": "2p3/2 of surface Cu bonded to 9 Cu, and to O of the species", "r²SCAN": -0.46, "RPBE": -0.45, "PBEsol": -0.45}, {"member": "bare Co(0001)", "note": "2p3/2 of surface Co bonded to 9 Co, and to O of the species; its own record has a doubt", "r²SCAN": -0.03, "RPBE": -0.06, "PBEsol": -0.07}, {"member": "bare Ru(0001)", "note": "3d5/2 of surface Ru bonded to 9 Ru, and to O of the species", "r²SCAN": -0.19, "RPBE": -0.19, "PBEsol": -0.16}, {"member": "Ru(0001), with a quarter layer of O in hcp hollows (2×2)", "note": "3d5/2 of surface Ru bonded to 9 Ru, and to O of the species", "r²SCAN": -0.2, "RPBE": -0.18, "PBEsol": -0.17}, {"member": "bare W(110)", "note": "4f7/2 of surface W bonded to 10 W, and to O of the species; its sort is unchecked against measurements", "r²SCAN": 0.17, "RPBE": 0.15, "PBEsol": 0.16}, {"member": "bare TiN(100)", "note": "2p3/2 of surface Ti bonded to 5 N, and to O of the species; its sort is unchecked against measurements", "r²SCAN": 0.58, "RPBE": 0.47, "PBEsol": 0.44}, {"member": "TiN(111), with a full layer of O in the places of the next N, and H on one O in three", "note": "2p3/2 of surface Ti bonded to 3 O, and to 2 O of the species; its sort is unchecked against measurements", "r²SCAN": 1.35, "RPBE": 1.17, "PBEsol": 1.1}], "agreement": {"margin": 0.1, "all methods": {"on_each_member's_sign": {"agree": 6, "disagree": 0, "too_close_to_tell": 1}, "on_each_pair's_order": {"agree": 18, "disagree": 0, "too_close_to_tell": 3}}, "RPBE against r²SCAN": {"on_each_member's_sign": {"agree": 6, "disagree": 0, "too_close_to_tell": 1}, "on_each_pair's_order": {"agree": 20, "disagree": 0, "too_close_to_tell": 1}, "mean_difference": -0.0443, "mean_absolute_difference_as_percent_of_the_mean_size": 12.4, "mean_absolute_difference_in_changes_between_members_as_percent_of_their_mean_size": 11.8}, "PBEsol against r²SCAN": {"on_each_member's_sign": {"agree": 6, "disagree": 0, "too_close_to_tell": 1}, "on_each_pair's_order": {"agree": 18, "disagree": 0, "too_close_to_tell": 3}, "mean_difference": -0.0529, "mean_absolute_difference_as_percent_of_the_mean_size": 17.1, "mean_absolute_difference_in_changes_between_members_as_percent_of_their_mean_size": 16.7}}}]}